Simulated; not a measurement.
{"formula": "Sr2Ca2BiSbO", "space_group": "I4mm", "property": "Seebeck coefficient against doping and temperature", "of": {"carriers": "electrons"}, "method": {"name": "Boltzmann equation at a constant relaxation time, on r²SCAN's bands with spin–orbit coupling and without rVV10", "program": "The DFT code and BoltzTraP2 26.3.1", "known_error": "In our tests on 18 doped crystals with gaps under 1 eV in r²SCAN, it missed 76 measured coefficients by 24 μV/K in the median, and nine in ten by under 100. Our checks add no k-points between the lines that a note describes, so a value can occasionally be off by several times what they show, above all where many bands cross near an edge, as in a supercell."}, "notes": ["Each mass is that of one parabolic band with as many electrons and the same conductivity or Seebeck coefficient. Those are of the electrons alone, and count the undoped crystal's own among them.", "The values without an axis are for grains of all orientations side by side.", "While one sign of carrier conducts, the coefficient depends on how the relaxation time changes with energy, and not on its length. The second set of values has scattering in proportion to the density of states, which in doped crystals missed measurements by more, nearly always falling short, and sometimes had the wrong sign.", "Doping only moves the Fermi level in the static crystal's bands, which is crude at 10²¹ per cm³. Phonon drag and polarons are left out, and whether the crystal can be so doped or so heated isn't calculated.", "The remaining notes are on the crystal's structure and ground state.", "Without spin–orbit coupling, the gap in r²SCAN+rVV10 of a compound of Pb, Bi or Po can be far wider than the real one, as it is in PbTe and Bi₂Te₃.", "With spin–orbit coupling a gap in r²SCAN+rVV10 is usually too narrow, so it needn't be nearer the real one than the gap without."], "caution": "Some of these results are doubtful; see the notes after them.", "structure": {"cell": {"a": 4.792, "c": 16.982}, "sites": [["Sr", "2a", 0, 0, 0], ["Sr", "2a", 0, 0, 0.3298], ["Ca", "4b", 0, 0.5, 0.1621], ["Bi", "2a", 0, 0, 0.798], ["Sb", "2a", 0, 0, 0.5299], ["O", "2a", 0, 0, 0.1606]], "relaxed_in": "r²SCAN+rVV10", "starting_structure": "a calculated one from the Open Quantum Materials Database"}, "values": {"net_doping_per_cm3": [1e+18, 1e+19, 1e+20, 1e+21], "seebeck_coefficient_microvolt_per_K": {"300 K": [-328, -149, -44, null], "600 K": [-423, -232, -86, null], "900 K": [-400, -289, -128, null]}, "seebeck_coefficient_with_scattering_by_density_of_states_microvolt_per_K": {"300 K": [-278, -104, -14, null], "600 K": [-364, -175, -33, null], "900 K": [-378, -222, -58, null]}, "seebeck_coefficient_by_axis_microvolt_per_K": {"a": {"300 K": [-328, -148, -43, null], "600 K": [-422, -232, -87, null], "900 K": [-398, -289, -129, null]}, "c": {"300 K": [-336, -156, -45, null], "600 K": [-430, -238, -78, null], "900 K": [-416, -287, -113, null]}}, "conductivity_over_relaxation_time_1e18_per_ohm_m_s": {"300 K": [0.13, 1.2, 9.0, null], "600 K": [0.11, 1.1, 8.6, null], "900 K": [0.11, 0.95, 7.9, null]}, "conductivity_over_relaxation_time_by_axis_1e18_per_ohm_m_s": {"a": {"300 K": [0.17, 1.7, 12, null], "600 K": [0.15, 1.5, 12, null], "900 K": [0.16, 1.3, 11, null]}, "c": {"300 K": [0.027, 0.27, 2.3, null], "600 K": [0.025, 0.25, 2.1, null], "900 K": [0.026, 0.22, 1.8, null]}}, "undoped_seebeck_coefficient_microvolt_per_K": {"600 K": -100, "900 K": -76}, "undoped_seebeck_coefficient_with_scattering_by_density_of_states_microvolt_per_K": {"600 K": -365, "900 K": -264}, "undoped_seebeck_coefficient_by_axis_microvolt_per_K": {"a": {"600 K": -85, "900 K": -71}, "c": {"600 K": -320, "900 K": -145}}, "undoped_conductivity_over_relaxation_time_1e18_per_ohm_m_s": {"600 K": 0.0031, "900 K": 0.056}, "undoped_conductivity_over_relaxation_time_by_axis_1e18_per_ohm_m_s": {"a": {"600 K": 0.0043, "900 K": 0.079}, "c": {"600 K": 0.00056, "900 K": 0.012}}, "undoped_carriers_of_each_sign_per_cm3": {"600 K": 1.6e+16, "900 K": 3.4e+17}, "fermi_level_above_the_conduction_band_bottom_eV": {"300 K": [-0.03, 0.05, 0.23, null], "600 K": [-0.13, 0.01, 0.22, null], "900 K": [-0.24, -0.06, 0.19, null]}, "conductivity_mass_in_electron_masses": {"300 K": [0.22, 0.24, 0.31, null], "600 K": [0.25, 0.26, 0.33, null], "900 K": [0.29, 0.3, 0.36, null]}, "seebeck_mass_in_electron_masses": {"300 K": [0.28, 0.28, 0.31, null], "600 K": [0.29, 0.29, 0.33, null], "900 K": [0.31, 0.31, 0.35, null]}, "highest_power_factor_over_relaxation_time_1e10_W_per_m_K2_s": {"300 K": 2.7, "600 K": 7.0, "900 K": 16}, "doping_at_that_power_factor_per_cm3": {"300 K": 1e+19, "600 K": 4e+19, "900 K": 6e+20}, "seebeck_coefficient_at_that_power_factor_microvolt_per_K": {"300 K": -139, "600 K": -139, "900 K": -77}, "with_a_coefficient_of_at_least_100_microvolt_per_K": {"highest_power_factor_over_relaxation_time_1e10_W_per_m_K2_s": {"900 K": 13}, "doping_at_that_power_factor_per_cm3": {"900 K": 1e+20}, "seebeck_coefficient_at_that_power_factor_microvolt_per_K": {"900 K": -130}}, "gap_of_these_bands_eV": 0.72}, "ground_state": {"method": "r²SCAN+rVV10", "program": "dft", "energy_above_hull_meV_per_atom": 1, "magnetic_order": "none"}, "notes_on_the_results": {"notes": ["The undoped crystal's own electrons and holes change the coefficient by 10 μV/K or more up to 10¹⁸ per cm³ at 900 K, and the second set's often at heavier doping and lower temperature too. Those values hang on the gap, and on giving electrons and holes the same relaxation time. r²SCAN usually makes a gap too narrow. HSE06 gives these bands a gap of 0.90 eV.", "The bands have a gap of 0.72 eV, against a gap of 1.14 eV without spin–orbit coupling.", "Within 0.3 eV of their bottom, the conduction bands have minima at the zone-boundary point k = (0, 0, 1) (one valley). Here k is in the reciprocal axes of the conventional cell. Valleys with a barrier of under 15 meV between them count as one. Where two bands cross, the interpolation can make the crossing look like a valley.", "The sums count the calculated bands' states within 1.2 eV of the band edges, with BoltzTraP2's limit on the Fermi function's argument (fd._FD_XMAX) set to 60. For the second set, our script finds the mean squared velocity at each energy in bins of 0.005 meV, on up to eight randomly shifted k-meshes.", "BoltzTraP2 interpolated the bands from 175 k-points that symmetry leaves distinct, and misses further points near the edges by about 1 meV. The crystal's lattice planes lie up to 8.5 Å apart, so each k-point near a band edge was put on a line of 12 across the zone, at right angles to those planes. As a check, the sums were repeated with lines of half as many, and with a Fourier series that is smoother from one line to the next, each time with other random shifts. That changes the given tables of Seebeck coefficients and conductivities by 2% or less, with a coefficient's size taken as at least 86 μV/K and at most 500.", "The undoped values hang on the gap, and the coefficient above all on the assumption that electrons and holes have the same relaxation time. At 600 K they hold only for a perfect crystal, since a real one's defects can outnumber so few carriers. At 300 K so few carriers cross the gap that they aren't given.", "A null Seebeck coefficient at one doping is where the Fermi level would lie over 0.5 eV beyond the gap, which wasn't calculated.", "The highest power factor is sought among the dopings of 10¹⁷ to 10²¹ per cm³ that give the coefficient the carriers' own sign, and leave the Fermi level within 0.5 eV of the gap. At 900 K it is still rising at one of those limits. At 900 K its coefficient is under 100 μV/K in size, so the carriers' own conduction of heat would leave a poor thermoelectric."]}, "run_times": {"this_property": ["r²SCAN single point, 2 runs (7 atoms): 8 s (75 k-points) and 14 s (243 k-points) on 4 vCPUs (AMD EPYC).", "r²SCAN single point with band energies, 2 runs (7 atoms, 75 k-points): 10 s (bands at 6 k-points) and 20 s (bands at 39 k-points) on 4 vCPUs (AMD EPYC).", "r²SCAN+SOC single point with band energies, 3 runs (7 atoms, 75 k-points): from 25 s (bands at 30 k-points) to 37 s (bands at 39 k-points) on 16 vCPUs (Intel Xeon), summing to 87 s.", "r²SCAN+SOC single point with band energies (7 atoms, 75 k-points, bands at 10 k-points): 33 s on 4 vCPUs (Intel Xeon).", "r²SCAN+SOC single point with band energies (7 atoms, 75 k-points, bands at 83 k-points): 78 s on 4 vCPUs (Intel Xeon).", "BoltzTraP2, band interpolation and Boltzmann transport, 3 runs (7 atoms, 16 bands): from 15 s (175 irreducible k-points) to 26 s (140 irreducible k-points) on 4 vCPUs (AMD EPYC), summing to 65 s.", "BoltzTraP2, band interpolation and search for valleys (7 atoms, 16 bands, 98 irreducible k-points): 6 s on 4 vCPUs (AMD EPYC).", "Together these used 39 vCPU-minutes."]}}